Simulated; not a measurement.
{"material": "amorphous Hf₄₈Al₄₀Zr₁₂ oxide", "nominal_atomic_percent": {"Al": 14.29, "Hf": 17.14, "O": 64.29, "Zr": 4.29}, "how_its_cells_were_made": "The learned potential PET-MAD-S 1.6 cooled 6 melts of about 98 atoms (starting temperature 3700 to 4300 K) at 81 to 95 K/ps, with its pressure corrected to DFT's, to 45% of their starting temperature, and then to 300 K in a few ps. VASP, in r²SCAN+rVV10 without spin, then relaxed each glass's atoms and volume at 0 K. Springs kept the hot anions from pairing. So fast a quench leaves more disorder than a real glass has, and the composition may really crystallise or unmix.", "cells": 6, "density": {"method": "The volume that VASP's r²SCAN+rVV10 gave after the learned potential's quench.", "known_error": "It was 4% from the measured density (root mean square) in 45 oxide glasses and dense films.", "g_per_cm3": 7.0}, "thermal_conductivity": {"method": "Calculated by the harmonic theory of Allen and Feldman, in r²SCAN+rVV10 without spin, by our plane-wave PAW DFT code. That relaxed each cell's atoms again at its volume, to 0.003 eV/Å, and found its force constants by perturbation theory, at 500 eV and Γ. They were interpolated to 4×4×4 wavevectors, with the long-ranged forces of the Born charges. A mode's diffusivity sums its couplings to the others by the heat flux, and we gave that sum's delta function a Gaussian's standard deviation of 1.3 meV, which is four spacings of the lower half of the modes. The modes have Bose–Einstein statistics, and the structure is frozen at every temperature. Anharmonicity, the long free paths of sound waves, any electrons' heat and a film's interfaces are left out.", "known_error": "It usually reads low, and it failed its check on films. For about 55 bulk oxide glasses at room temperature, it gave a median 0.8 of the measured value, and 0.65 to 1.1 for eight in ten. About a quarter of those were measured as diffusivities, which we multiplied by our own heat capacities. For 19 oxide and nitride films the median was 0.8 too, but that range was 0.5 to 1.6, and it predicted the changes between one laboratory's films no better than assuming none. In–Zn and In–Ga–Zn oxides read 0.45 to 0.75, and no oxide of Hf or Zr could be checked. Other temperatures are nearly unchecked, and the cold values can be much lower still, as Si₃N₄'s was at 100 K.", "numerical_tests": "In tests on three to fourteen oxide cells each, other k-points, a higher cutoff or HSE06 moved the value at 300 K by under 2%. Twice the atoms moved Al₂O₃'s by 2%, and SiO₂'s by −1 ± 8%. VASP's force constants, with our own sum, agreed within 3% in two cells.", "at_300_k_w_per_m_k": 0.908, "its_standard_error_over_the_cells": 0.01, "by_cell_at_300_k_w_per_m_k": {"1": 0.931, "2": 0.854, "3": 0.935, "4": 0.879, "5": 0.914, "6": 0.936}, "thermal_diffusivity_at_300_k_mm2_per_s": 0.354, "by_temperature_w_per_m_k": {"100 K": 0.386, "150 K": 0.57, "200 K": 0.716, "250 K": 0.827, "300 K": 0.908, "400 K": 1.01, "500 K": 1.07, "600 K": 1.11}}, "minimum_thermal_conductivity": {"method": "Cahill and Pohl's formula, for comparison, with the speeds of sound from Voigt's averages of VASP's r²SCAN+rVV10 elastic constants. For those a learned potential proposed how the ions follow a strain.", "known_error": "For about 75 oxides and nitrides, the value at 300 K was a median 1.0 times the measured one, and 0.7 to 1.6 for eight in ten. Such cells' Young's moduli average about a fifth under the measured ones, so the speeds are probably a tenth low.", "longitudinal_and_transverse_speeds_km_per_s": [5.66, 2.95], "at_300_k_w_per_m_k": 1.1, "at_high_temperature_w_per_m_k": 1.3}, "thermodynamics": {"method": "Our harmonic sums over the same r²SCAN+rVV10 modes of our DFT code, at constant volume.", "known_error": "They weren't checked against measurements. They leave out anharmonicity, expansion, the glass transition and the configurational entropy.", "heat_capacity_j_per_g_k": {"100 K": 0.134, "150 K": 0.212, "200 K": 0.277, "250 K": 0.328, "300 K": 0.366, "400 K": 0.416, "500 K": 0.446, "600 K": 0.464}, "vibrational_entropy_at_300_k_j_per_k_and_mole_of_atoms": 17.4, "zero_point_energy_mev_per_atom": 76.0}, "vibrations": {"method": "Our sums over the same harmonic r²SCAN+rVV10 modes and Allen–Feldman diffusivities of our DFT code, with the cells pooled. A participation ratio is 1 where all atoms share a mode's energy equally.", "known_error": "They weren't checked against measurements. In four cells of various glasses, VASP's wavenumbers agreed within about 5 cm⁻¹ (root mean square). So small a cell describes the lowest band poorly, and overstates a localised mode's participation ratio.", "columns": ["per cent of the modes", "their mean diffusivity in mm²/s", "per cent of the conductivity at 300 K", "their mean participation ratio at Γ", "per cent of the infrared intensity at Γ, by the Born charges of every cell"], "by_wavenumber_per_cm": {"0 to 50": [1.1, 1.044, 4.6, 0.13, 0.1], "50 to 100": [5.8, 0.489, 11.0, 0.18, 0.6], "100 to 150": [8.0, 0.383, 11.7, 0.22, 1.2], "150 to 200": [7.4, 0.356, 9.8, 0.32, 3.0], "200 to 250": [7.4, 0.336, 8.8, 0.39, 5.3], "250 to 300": [7.2, 0.343, 8.4, 0.41, 8.9], "300 to 350": [7.1, 0.341, 7.8, 0.41, 9.6], "350 to 400": [7.1, 0.34, 7.3, 0.4, 9.5], "400 to 450": [7.0, 0.329, 6.5, 0.39, 9.1], "450 to 500": [7.3, 0.325, 6.1, 0.38, 10.0], "500 to 550": [6.7, 0.319, 5.1, 0.36, 10.6], "550 to 600": [5.9, 0.296, 3.8, 0.33, 8.4], "600 to 650": [4.8, 0.292, 2.8, 0.33, 6.9], "650 to 700": [4.4, 0.273, 2.1, 0.29, 4.7], "700 to 750": [4.1, 0.272, 1.7, 0.27, 3.7], "750 to 800": [3.9, 0.24, 1.3, 0.21, 3.3], "800 to 850": [2.8, 0.226, 0.8, 0.16, 2.7], "850 to 900": [1.5, 0.171, 0.3, 0.1, 1.5], "900 to 950": [0.6, 0.118, 0.1, 0.05, 0.7], "950 to 1000": [0.1, 0.053, 0.0, 0.03, 0.1]}}, "dielectric_response": {"method": "Perturbation theory in r²SCAN+rVV10 by our DFT code, on a shifted 2×2×2 mesh, with the ions' part from the harmonic modes at Γ. One soft mode can dominate that part in a cell, so these are medians over every cell.", "known_error": "These weren't themselves checked against measurements. In 356 oxide cells both constants were a median 2% above those of a method in VASP, whose static constant erred by about 25% against measured oxides. That one was 1.6 to 1.8 times too high for five of nine films with much La or Zr, and only 0.4 to 0.6 of the four highest measured constants, those of Nb₂O₅, SrTa₂O₆, LaLuO₃ and a bismuth borate.", "electronic_dielectric_constant": 3.91, "static_dielectric_constant": 17.2, "mean_born_charges_e": {"Al": 3.03, "Hf": 4.83, "O": -2.28, "Zr": 4.93}}, "run_times": ["r²SCAN+rVV10 relaxation, perturbation theory with a field and Allen–Feldman sums in our DFT code, 6 runs (98 to 101 atoms): 555 to 745 s each on 16 vCPUs (AMD EPYC)."]}